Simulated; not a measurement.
{"formula": "Fe14CoRu", "space_group": "Cmmm", "property": "magnetocrystalline anisotropy and orbital moments", "method": {"name": "r²SCAN with spin–orbit coupling, in the projected form, by second variation, summed by tetrahedra, without the spins' canting", "program": "dft", "known_error": "On 20 ferromagnetic metals in our tests, given their measured structures and orders, it had the measured easy direction for 16 and the anisotropy constant within a factor of two for 10, but another order can reverse its sign. r²SCAN has no unique form for spins that can tilt. On 60 random magnets with small cells, in the DFT code but with smearing, older PAW data and coarser k-meshes, the spin–orbit part in its multicollinear form, which we trust less, differed from the projected form's by a median of 21%, and had the other sign for 6."}, "notes": ["The anisotropy field is 2K/M, the magnetic hardness is √(K/μ₀M²), and the bound on the energy product is for a coercivity as large as that field.", "The anisotropy is for 0 K, and includes the dipolar energy. We haven't tested the orbital moments against measurements.", "An element's sites are numbered as they come in the structure.", "The remaining notes are on the crystal's structure and ground state.", "r²SCAN puts the magnetic metals Cr, Fe and Co too low in energy beside many of their compounds, so one that has been made can seem unstable, most of all where that element is among its competing phases.", "r²SCAN can give a metal moments that are too large, or that the real one lacks, and can choose the wrong order."], "caution": "The crystal's structure or ground state is in some doubt; see the notes after the results.", "values": {"anisotropy_constant_MJ_per_m3": 0.37, "anisotropy_energy_meV_per_magnetic_atom": 0.03, "easy_axis": "a", "hard_axis": "c", "direction_is_clear_of_the_k_point_error": true, "anisotropy_field_T": 0.38, "magnetic_hardness_parameter": 0.28, "bound_on_the_energy_product_kJ_per_m3": 630, "spin_magnetisation_T": 2.47, "orbital_moments_μB": {"spins along a": {"Fe1": 0.046, "Fe2": 0.046, "Fe3": 0.047, "Fe4": 0.055, "Fe5": 0.05, "Fe6": 0.05, "Co": 0.072, "Ru": -0.006}, "spins along b": {"Fe1": 0.047, "Fe2": 0.047, "Fe3": 0.047, "Fe4": 0.048, "Fe5": 0.048, "Fe6": 0.052, "Co": 0.072, "Ru": -0.005}}}, "structure": {"cell": {"a": 5.754, "b": 8.145, "c": 8.134}, "sites": [["Fe", "2a", 0, 0, 0], ["Fe", "2b", 0.5, 0, 0], ["Fe", "4e", 0.25, 0.25, 0], ["Fe", "4f", 0.25, 0.25, 0.5], ["Fe", "8n", 0, 0.2489, 0.2464], ["Fe", "8o", 0.2546, 0, 0.2493], ["Co", "2c", 0.5, 0, 0.5], ["Ru", "2d", 0, 0, 0.5]], "relaxed_in": "r²SCAN", "starting_structure": "a calculated one from the Alexandria database"}, "ground_state": {"method": "r²SCAN", "program": "dft", "energy_above_hull_meV_per_atom": 13, "magnetic_order": "ferromagnetic"}, "notes_on_the_results": {"notes": ["Spin–orbit coupling is added to the collinear state by second variation. In r²SCAN the spin moments within atomic spheres are Fe1 2.86, Fe2 2.78, Fe3 2.80, Fe4 2.96, Fe5 2.80, Fe6 2.87, Co 1.94, Ru 0.83 μB. The magnetic atoms are taken to be those of Fe1, Fe2, Fe3, Fe4, Fe5, Fe6 and Co.", "The easiest direction is a. Spins along b cost 0.0295 meV per magnetic atom more, and along c, the hardest, 0.0417. The barrier between the first two is K = 0.372 MJ/m³, to within about 0.027 from the k-points and how they are summed.", "In meV per magnetic atom, the energy along b less that along a is made of +0.0265 from spin–orbit coupling in second variation with smearing, +0.0021 from removing the smearing and +0.0009 from the dipolar fields between the atoms (without a sample's shape). Half the change in each element's spin–orbit energy is Fe +0.0165, Co +0.0016, Ru +0.0079. That splits what two elements cause together equally between them, and would add up to the first part if second order were exact.", "Orbital moments are means over a site's atoms, projected on orthogonalised (Löwdin) atomic orbitals, in second variation, and positive where parallel to the atom's spin.", "The dipolar part is summed over the spin density of the run without spin–orbit coupling. It leaves out each atom's field on itself, taking an atom to be all the points that lie nearest to it.", "In its projected form, r²SCAN sees the spin density only along the direction that is being tested, so a tilt of the spins away from that direction has no exchange field. Symmetry lets the spins cant when they lie along some of these directions. The projected form leaves out the energy of that canting, which can exceed the whole anisotropy, and reverse its sign.", "The finest k-mesh has 2,048 points. The directions' energies are summed on it by tetrahedra, which have no smearing but converge more slowly with the k-mesh. The density, the spin and orbital moments and the elements' shares have a Gaussian smearing of 0.1 eV. The PAW data and the cutoff, of 561 eV, are the defaults of the DFT code.", "The remaining notes are on the crystal's structure and ground state.", "The ground state leaves out spin–orbit coupling, which is strong on Ru, and can change or remove the moments, and with them the order and any gap."]}, "run_times": {"this_property": ["r²SCAN single point (16 atoms, 256 k-points, spin-polarised): 58 s on 8 vCPUs (Intel Xeon).", "NumPy and SciPy, dipolar sum over the spin density: 11 s on 8 vCPUs (Intel Xeon).", "r²SCAN single point with force-theorem magnetic anisotropy, continued from the converged state (16 atoms, 256 k-points, 2,048-point k-mesh for the non-self-consistent bands, spin-polarised): 13 min on 8 vCPUs (Intel Xeon).", "Together these used 1.9 vCPU-hours."]}}